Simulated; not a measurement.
{"series": "infrared bands: dissociative adsorption, as the reaction changes (crystal: Si; face: (001)-2×1; cover of the other sites: H; at the two atoms of one dimer (bare Si and bare Si))", "what_changes": "the reaction", "about": "These values are gathered from the members' own records, and the series may have further members that aren't given here. A pair of members is compared in the methods that have both. The methods disagree on it if two put it in opposite orders, each by more than any stated margin, and it's otherwise too close to tell if one is within that margin. Signs are counted likewise. A percentage is null where the mean size is within the margin. Agreement between methods doesn't show that they're right.", "quantities": [{"quantity": "the harmonic wavenumber of the highest heavy-atom stretch of Hal on M, after the step, in cm⁻¹", "methods_and_checks": ["Plane-wave PAW DFT on slabs in VASP 6.6.1, with each method's force constants at its own minimum, for the atoms around the named group alone. In the quantity's name, M stands for an added group's central atom, A for one of the face's own atoms other than C, N, O or a chalcogen, and Hal for a halogen. A mean is over r²SCAN+rVV10's modes of that motion, by our code's assignment, whatever their phase or intensity, so neither it nor a highest mode need be where a member's band peaks. The other methods' modes are matched to those. Anharmonicity, which these values lack, lowers a stretch of H by about 4%, or more if it's hydrogen-bonded. Against 31 measured bands of groups on semiconductors, r²SCAN+rVV10's wavenumbers (with anharmonicity for stretches of H, and otherwise harmonic) are a median 0.6% off, or 12 cm⁻¹, with 12 too high. 30 are within 6%, and the worst is 7% off. Of 23 differences of 20 cm⁻¹ or more between like bands, 23 have the right sign, and their median error is 30%. That passed our marks, which were a median of 2.5%, nine in ten within 6%, four signs in five, and differences to 50%."], "members": [{"member": "BCl₃(g) → BCl₂* + Cl*", "note": "Here it's the highest heavy-atom stretch of Cl on B.", "r²SCAN+rVV10": 886.0, "rev-vdW-DF2": 868.0, "PBEsol": 893.0}, {"member": "SiH₂Cl₂(g) → SiH₂Cl* + Cl*", "note": "Here it's the highest heavy-atom stretch of Cl on Si.", "r²SCAN+rVV10": 542.0, "rev-vdW-DF2": 520.0, "PBEsol": 534.0}], "agreement": {"margin": 10.0, "all methods": {"on_each_member's_sign": {"agree": 2, "disagree": 0}, "on_each_pair's_order": {"agree": 1, "disagree": 0}}, "rev-vdW-DF2 against r²SCAN+rVV10": {"on_each_member's_sign": {"agree": 2, "disagree": 0}, "on_each_pair's_order": {"agree": 1, "disagree": 0}, "mean_difference": -20.0, "mean_absolute_difference_as_percent_of_the_mean_size": 2.8, "mean_absolute_difference_in_changes_between_members_as_percent_of_their_mean_size": 1.2}, "PBEsol against r²SCAN+rVV10": {"on_each_member's_sign": {"agree": 2, "disagree": 0}, "on_each_pair's_order": {"agree": 1, "disagree": 0}, "mean_difference": -0.5, "mean_absolute_difference_as_percent_of_the_mean_size": 1.1, "mean_absolute_difference_in_changes_between_members_as_percent_of_their_mean_size": 4.4}}}, {"quantity": "the harmonic wavenumber of the highest heavy-atom stretch of Hal on A, after the step, in cm⁻¹", "methods_and_checks": ["Plane-wave PAW DFT on slabs in VASP 6.6.1, with each method's force constants at its own minimum, for the atoms around the named group alone. In the quantity's name, M stands for an added group's central atom, A for one of the face's own atoms other than C, N, O or a chalcogen, and Hal for a halogen. A mean is over r²SCAN+rVV10's modes of that motion, by our code's assignment, whatever their phase or intensity, so neither it nor a highest mode need be where a member's band peaks. The other methods' modes are matched to those. Anharmonicity, which these values lack, lowers a stretch of H by about 4%, or more if it's hydrogen-bonded. Against 31 measured bands of groups on semiconductors, r²SCAN+rVV10's wavenumbers (with anharmonicity for stretches of H, and otherwise harmonic) are a median 0.6% off, or 12 cm⁻¹, with 12 too high. 30 are within 6%, and the worst is 7% off. Of 23 differences of 20 cm⁻¹ or more between like bands, 23 have the right sign, and their median error is 30%. That passed our marks, which were a median of 2.5%, nine in ten within 6%, four signs in five, and differences to 50%."], "members": [{"member": "BCl₃(g) → BCl₂* + Cl*", "note": "Here it's the highest heavy-atom stretch of Cl on Si.", "r²SCAN+rVV10": 524.0, "rev-vdW-DF2": 501.0, "PBEsol": 515.0}, {"member": "SiH₂Cl₂(g) → SiH₂Cl* + Cl*", "note": "Here it's the highest heavy-atom stretch of Cl on Si.", "r²SCAN+rVV10": 526.0, "rev-vdW-DF2": 503.0, "PBEsol": 516.0}], "agreement": {"margin": 10.0, "all methods": {"on_each_member's_sign": {"agree": 2, "disagree": 0}, "on_each_pair's_order": {"agree": 0, "disagree": 0, "too_close_to_tell": 1}}, "rev-vdW-DF2 against r²SCAN+rVV10": {"on_each_member's_sign": {"agree": 2, "disagree": 0}, "on_each_pair's_order": {"agree": 0, "disagree": 0, "too_close_to_tell": 1}, "mean_difference": -23.0, "mean_absolute_difference_as_percent_of_the_mean_size": 4.4, "mean_absolute_difference_in_changes_between_members_as_percent_of_their_mean_size": null}, "PBEsol against r²SCAN+rVV10": {"on_each_member's_sign": {"agree": 2, "disagree": 0}, "on_each_pair's_order": {"agree": 0, "disagree": 0, "too_close_to_tell": 1}, "mean_difference": -9.5, "mean_absolute_difference_as_percent_of_the_mean_size": 1.8, "mean_absolute_difference_in_changes_between_members_as_percent_of_their_mean_size": null}}}, {"quantity": "the harmonic wavenumber of the mean M–H stretch of MH₂, after the step, in cm⁻¹", "methods_and_checks": ["Plane-wave PAW DFT on slabs in VASP 6.6.1, with each method's force constants at its own minimum, for the atoms around the named group alone. In the quantity's name, M stands for an added group's central atom, A for one of the face's own atoms other than C, N, O or a chalcogen, and Hal for a halogen. A mean is over r²SCAN+rVV10's modes of that motion, by our code's assignment, whatever their phase or intensity, so neither it nor a highest mode need be where a member's band peaks. The other methods' modes are matched to those. Anharmonicity, which these values lack, lowers a stretch of H by about 4%, or more if it's hydrogen-bonded. Against 31 measured bands of groups on semiconductors, r²SCAN+rVV10's wavenumbers (with anharmonicity for stretches of H, and otherwise harmonic) are a median 0.6% off, or 12 cm⁻¹, with 12 too high. 30 are within 6%, and the worst is 7% off. Of 23 differences of 20 cm⁻¹ or more between like bands, 23 have the right sign, and their median error is 30%. That passed our marks, which were a median of 2.5%, nine in ten within 6%, four signs in five, and differences to 50%."], "members": [{"member": "B₂H₆(g) → BH₃* + BH₃(g)", "note": "Here it's the mean B–H stretch of BH₂ on two Si.", "r²SCAN+rVV10": 2558.0, "rev-vdW-DF2": 2500.0, "PBEsol": 2501.0}, {"member": "Ge₂H₆(g) → Ge₂H₅* + H*", "note": "Here it's the mean Ge–H stretch of GeH₂ on Ge and Si.", "r²SCAN+rVV10": 2099.0, "rev-vdW-DF2": 2019.0, "PBEsol": 2042.0}, {"member": "SiH₂Cl₂(g) → SiH₂Cl* + Cl*", "note": "Here it's the mean Si–H stretch of SiH₂ on Cl and Si.", "r²SCAN+rVV10": 2209.0, "rev-vdW-DF2": 2138.0, "PBEsol": 2139.0}, {"member": "Si₂H₆(g) → Si₂H₅* + H*", "note": "Here it's the mean Si–H stretch of SiH₂ on two Si.", "r²SCAN+rVV10": 2178.0, "rev-vdW-DF2": 2107.0, "PBEsol": 2117.0}], "agreement": {"margin": 10.0, "all methods": {"on_each_member's_sign": {"agree": 4, "disagree": 0}, "on_each_pair's_order": {"agree": 6, "disagree": 0}}, "rev-vdW-DF2 against r²SCAN+rVV10": {"on_each_member's_sign": {"agree": 4, "disagree": 0}, "on_each_pair's_order": {"agree": 6, "disagree": 0}, "mean_difference": -70.0, "mean_absolute_difference_as_percent_of_the_mean_size": 3.1, "mean_absolute_difference_in_changes_between_members_as_percent_of_their_mean_size": 4.7}, "PBEsol against r²SCAN+rVV10": {"on_each_member's_sign": {"agree": 4, "disagree": 0}, "on_each_pair's_order": {"agree": 6, "disagree": 0}, "mean_difference": -61.2, "mean_absolute_difference_as_percent_of_the_mean_size": 2.7, "mean_absolute_difference_in_changes_between_members_as_percent_of_their_mean_size": 3.1}}}, {"quantity": "the harmonic wavenumber of the mean scissor of MH₂, after the step, in cm⁻¹", "methods_and_checks": ["Plane-wave PAW DFT on slabs in VASP 6.6.1, with each method's force constants at its own minimum, for the atoms around the named group alone. In the quantity's name, M stands for an added group's central atom, A for one of the face's own atoms other than C, N, O or a chalcogen, and Hal for a halogen. A mean is over r²SCAN+rVV10's modes of that motion, by our code's assignment, whatever their phase or intensity, so neither it nor a highest mode need be where a member's band peaks. The other methods' modes are matched to those. Anharmonicity, which these values lack, lowers a stretch of H by about 4%, or more if it's hydrogen-bonded. Against 31 measured bands of groups on semiconductors, r²SCAN+rVV10's wavenumbers (with anharmonicity for stretches of H, and otherwise harmonic) are a median 0.6% off, or 12 cm⁻¹, with 12 too high. 30 are within 6%, and the worst is 7% off. Of 23 differences of 20 cm⁻¹ or more between like bands, 23 have the right sign, and their median error is 30%. That passed our marks, which were a median of 2.5%, nine in ten within 6%, four signs in five, and differences to 50%."], "members": [{"member": "B₂H₆(g) → BH₃* + BH₃(g)", "note": "Here it's the mean scissor of BH₂ on two Si.", "r²SCAN+rVV10": 1059.0, "rev-vdW-DF2": 1029.0, "PBEsol": 1006.0}, {"member": "Ge₂H₆(g) → Ge₂H₅* + H*", "note": "Here it's the mean scissor of GeH₂ on Ge and Si.", "r²SCAN+rVV10": 858.0, "rev-vdW-DF2": 826.0, "PBEsol": 819.0}, {"member": "SiH₂Cl₂(g) → SiH₂Cl* + Cl*", "note": "Here it's the mean scissor of SiH₂ on Cl and Si.", "r²SCAN+rVV10": 927.0, "rev-vdW-DF2": 895.0, "PBEsol": 876.0}, {"member": "Si₂H₆(g) → Si₂H₅* + H*", "note": "Here it's the mean scissor of SiH₂ on two Si.", "r²SCAN+rVV10": 915.0, "rev-vdW-DF2": 884.0, "PBEsol": 864.0}], "agreement": {"margin": 10.0, "all methods": {"on_each_member's_sign": {"agree": 4, "disagree": 0}, "on_each_pair's_order": {"agree": 6, "disagree": 0}}, "rev-vdW-DF2 against r²SCAN+rVV10": {"on_each_member's_sign": {"agree": 4, "disagree": 0}, "on_each_pair's_order": {"agree": 6, "disagree": 0}, "mean_difference": -31.2, "mean_absolute_difference_as_percent_of_the_mean_size": 3.3, "mean_absolute_difference_in_changes_between_members_as_percent_of_their_mean_size": 1.1}, "PBEsol against r²SCAN+rVV10": {"on_each_member's_sign": {"agree": 4, "disagree": 0}, "on_each_pair's_order": {"agree": 6, "disagree": 0}, "mean_difference": -48.5, "mean_absolute_difference_as_percent_of_the_mean_size": 5.2, "mean_absolute_difference_in_changes_between_members_as_percent_of_their_mean_size": 6.8}}}, {"quantity": "the harmonic wavenumber of the mean M–H stretch of MH₃, after the step, in cm⁻¹", "methods_and_checks": ["Plane-wave PAW DFT on slabs in VASP 6.6.1, with each method's force constants at its own minimum, for the atoms around the named group alone. In the quantity's name, M stands for an added group's central atom, A for one of the face's own atoms other than C, N, O or a chalcogen, and Hal for a halogen. A mean is over r²SCAN+rVV10's modes of that motion, by our code's assignment, whatever their phase or intensity, so neither it nor a highest mode need be where a member's band peaks. The other methods' modes are matched to those. Anharmonicity, which these values lack, lowers a stretch of H by about 4%, or more if it's hydrogen-bonded. Against 31 measured bands of groups on semiconductors, r²SCAN+rVV10's wavenumbers (with anharmonicity for stretches of H, and otherwise harmonic) are a median 0.6% off, or 12 cm⁻¹, with 12 too high. 30 are within 6%, and the worst is 7% off. Of 23 differences of 20 cm⁻¹ or more between like bands, 23 have the right sign, and their median error is 30%. That passed our marks, which were a median of 2.5%, nine in ten within 6%, four signs in five, and differences to 50%."], "members": [{"member": "Ge₂H₆(g) → GeH₃* + GeH₃*", "note": "Here it's the mean Ge–H stretch of GeH₃ on Si.", "r²SCAN+rVV10": 2132.0, "rev-vdW-DF2": 2055.0, "PBEsol": 2073.0}, {"member": "Ge₂H₆(g) → Ge₂H₅* + H*", "note": "Here it's the mean Ge–H stretch of GeH₃ on Ge.", "r²SCAN+rVV10": 2141.0, "rev-vdW-DF2": 2062.0, "PBEsol": 2080.0}, {"member": "SiH₃CH₃(g) → SiH₃* + CH₃*", "note": "Here it's the mean Si–H stretch of SiH₃ on Si.", "r²SCAN+rVV10": 2202.0, "rev-vdW-DF2": 2133.0, "PBEsol": 2137.0}, {"member": "SiH₃Cl(g) → SiH₃* + Cl*", "note": "Here it's the mean Si–H stretch of SiH₃ on Si.", "r²SCAN+rVV10": 2210.0, "rev-vdW-DF2": 2142.0, "PBEsol": 2145.0}, {"member": "Si₂H₆(g) → SiH₃* + SiH₃*", "note": "Here it's the mean Si–H stretch of SiH₃ on Si.", "r²SCAN+rVV10": 2205.0, "rev-vdW-DF2": 2137.0, "PBEsol": 2139.0}, {"member": "Si₂H₆(g) → Si₂H₅* + H*", "note": "Here it's the mean Si–H stretch of SiH₃ on Si.", "r²SCAN+rVV10": 2209.0, "rev-vdW-DF2": 2141.0, "PBEsol": 2138.0}], "agreement": {"margin": 10.0, "all methods": {"on_each_member's_sign": {"agree": 6, "disagree": 0}, "on_each_pair's_order": {"agree": 8, "disagree": 0, "too_close_to_tell": 7}}, "rev-vdW-DF2 against r²SCAN+rVV10": {"on_each_member's_sign": {"agree": 6, "disagree": 0}, "on_each_pair's_order": {"agree": 8, "disagree": 0, "too_close_to_tell": 7}, "mean_difference": -71.5, "mean_absolute_difference_as_percent_of_the_mean_size": 3.3, "mean_absolute_difference_in_changes_between_members_as_percent_of_their_mean_size": 13.9}, "PBEsol against r²SCAN+rVV10": {"on_each_member's_sign": {"agree": 6, "disagree": 0}, "on_each_pair's_order": {"agree": 8, "disagree": 0, "too_close_to_tell": 7}, "mean_difference": -64.5, "mean_absolute_difference_as_percent_of_the_mean_size": 3.0, "mean_absolute_difference_in_changes_between_members_as_percent_of_their_mean_size": 12.6}}}, {"quantity": "the harmonic wavenumber of the mean umbrella of MH₃, after the step, in cm⁻¹", "methods_and_checks": ["Plane-wave PAW DFT on slabs in VASP 6.6.1, with each method's force constants at its own minimum, for the atoms around the named group alone. In the quantity's name, M stands for an added group's central atom, A for one of the face's own atoms other than C, N, O or a chalcogen, and Hal for a halogen. A mean is over r²SCAN+rVV10's modes of that motion, by our code's assignment, whatever their phase or intensity, so neither it nor a highest mode need be where a member's band peaks. The other methods' modes are matched to those. Anharmonicity, which these values lack, lowers a stretch of H by about 4%, or more if it's hydrogen-bonded. Against 31 measured bands of groups on semiconductors, r²SCAN+rVV10's wavenumbers (with anharmonicity for stretches of H, and otherwise harmonic) are a median 0.6% off, or 12 cm⁻¹, with 12 too high. 30 are within 6%, and the worst is 7% off. Of 23 differences of 20 cm⁻¹ or more between like bands, 23 have the right sign, and their median error is 30%. That passed our marks, which were a median of 2.5%, nine in ten within 6%, four signs in five, and differences to 50%."], "members": [{"member": "Ge₂H₆(g) → GeH₃* + GeH₃*", "note": "Here it's the mean umbrella of GeH₃ on Si.", "r²SCAN+rVV10": 773.0, "rev-vdW-DF2": 748.0, "PBEsol": 736.0}, {"member": "Ge₂H₆(g) → Ge₂H₅* + H*", "note": "Here it's the mean umbrella of GeH₃ on Ge.", "r²SCAN+rVV10": 787.0, "rev-vdW-DF2": 757.0, "PBEsol": 746.0}, {"member": "SiH₃CH₃(g) → SiH₃* + CH₃*", "note": "Here it's the mean umbrella of SiH₃ on Si.", "r²SCAN+rVV10": 861.0, "rev-vdW-DF2": 832.0, "PBEsol": 806.0}, {"member": "SiH₃Cl(g) → SiH₃* + Cl*", "note": "Here it's the mean umbrella of SiH₃ on Si.", "r²SCAN+rVV10": 856.0, "rev-vdW-DF2": 828.0, "PBEsol": 801.0}, {"member": "Si₂H₆(g) → SiH₃* + SiH₃*", "note": "Here it's the mean umbrella of SiH₃ on Si.", "r²SCAN+rVV10": 858.0, "rev-vdW-DF2": 830.0, "PBEsol": 804.0}, {"member": "Si₂H₆(g) → Si₂H₅* + H*", "note": "Here it's the mean umbrella of SiH₃ on Si.", "r²SCAN+rVV10": 865.0, "rev-vdW-DF2": 838.0, "PBEsol": 812.0}], "agreement": {"margin": 10.0, "all methods": {"on_each_member's_sign": {"agree": 6, "disagree": 0}, "on_each_pair's_order": {"agree": 8, "disagree": 0, "too_close_to_tell": 7}}, "rev-vdW-DF2 against r²SCAN+rVV10": {"on_each_member's_sign": {"agree": 6, "disagree": 0}, "on_each_pair's_order": {"agree": 8, "disagree": 0, "too_close_to_tell": 7}, "mean_difference": -27.8, "mean_absolute_difference_as_percent_of_the_mean_size": 3.3, "mean_absolute_difference_in_changes_between_members_as_percent_of_their_mean_size": 4.5}, "PBEsol against r²SCAN+rVV10": {"on_each_member's_sign": {"agree": 6, "disagree": 0}, "on_each_pair's_order": {"agree": 8, "disagree": 0, "too_close_to_tell": 7}, "mean_difference": -49.2, "mean_absolute_difference_as_percent_of_the_mean_size": 5.9, "mean_absolute_difference_in_changes_between_members_as_percent_of_their_mean_size": 19.4}}}, {"quantity": "the harmonic wavenumber of the highest heavy-atom stretch of MH₃, after the step, in cm⁻¹", "methods_and_checks": ["Plane-wave PAW DFT on slabs in VASP 6.6.1, with each method's force constants at its own minimum, for the atoms around the named group alone. In the quantity's name, M stands for an added group's central atom, A for one of the face's own atoms other than C, N, O or a chalcogen, and Hal for a halogen. A mean is over r²SCAN+rVV10's modes of that motion, by our code's assignment, whatever their phase or intensity, so neither it nor a highest mode need be where a member's band peaks. The other methods' modes are matched to those. Anharmonicity, which these values lack, lowers a stretch of H by about 4%, or more if it's hydrogen-bonded. Against 31 measured bands of groups on semiconductors, r²SCAN+rVV10's wavenumbers (with anharmonicity for stretches of H, and otherwise harmonic) are a median 0.6% off, or 12 cm⁻¹, with 12 too high. 30 are within 6%, and the worst is 7% off. Of 23 differences of 20 cm⁻¹ or more between like bands, 23 have the right sign, and their median error is 30%. That passed our marks, which were a median of 2.5%, nine in ten within 6%, four signs in five, and differences to 50%."], "members": [{"member": "Ge₂H₆(g) → GeH₃* + GeH₃*", "note": "Here it's the highest heavy-atom stretch of GeH₃ on Si.", "r²SCAN+rVV10": 416.0, "rev-vdW-DF2": 401.0, "PBEsol": 405.0}, {"member": "SiH₃CH₃(g) → SiH₃* + CH₃*", "note": "Here it's the highest heavy-atom stretch of SiH₃ on Si.", "r²SCAN+rVV10": 470.0, "rev-vdW-DF2": 454.0, "PBEsol": 457.0}, {"member": "SiH₃Cl(g) → SiH₃* + Cl*", "note": "Here it's the highest heavy-atom stretch of SiH₃ on Si.", "r²SCAN+rVV10": 474.0, "rev-vdW-DF2": 460.0, "PBEsol": 462.0}, {"member": "Si₂H₆(g) → SiH₃* + SiH₃*", "note": "Here it's the highest heavy-atom stretch of SiH₃ on Si.", "r²SCAN+rVV10": 466.0, "rev-vdW-DF2": 451.0, "PBEsol": 453.0}], "agreement": {"margin": 10.0, "all methods": {"on_each_member's_sign": {"agree": 4, "disagree": 0}, "on_each_pair's_order": {"agree": 3, "disagree": 0, "too_close_to_tell": 3}}, "rev-vdW-DF2 against r²SCAN+rVV10": {"on_each_member's_sign": {"agree": 4, "disagree": 0}, "on_each_pair's_order": {"agree": 3, "disagree": 0, "too_close_to_tell": 3}, "mean_difference": -15.0, "mean_absolute_difference_as_percent_of_the_mean_size": 3.3, "mean_absolute_difference_in_changes_between_members_as_percent_of_their_mean_size": 3.4}, "PBEsol against r²SCAN+rVV10": {"on_each_member's_sign": {"agree": 4, "disagree": 0}, "on_each_pair's_order": {"agree": 3, "disagree": 0, "too_close_to_tell": 3}, "mean_difference": -12.2, "mean_absolute_difference_as_percent_of_the_mean_size": 2.7, "mean_absolute_difference_in_changes_between_members_as_percent_of_their_mean_size": 3.9}}}, {"quantity": "the harmonic wavenumber of the mean A–H stretch of AH, after the step, in cm⁻¹", "methods_and_checks": ["Plane-wave PAW DFT on slabs in VASP 6.6.1, with each method's force constants at its own minimum, for the atoms around the named group alone. In the quantity's name, M stands for an added group's central atom, A for one of the face's own atoms other than C, N, O or a chalcogen, and Hal for a halogen. A mean is over r²SCAN+rVV10's modes of that motion, by our code's assignment, whatever their phase or intensity, so neither it nor a highest mode need be where a member's band peaks. The other methods' modes are matched to those. Anharmonicity, which these values lack, lowers a stretch of H by about 4%, or more if it's hydrogen-bonded. Against 31 measured bands of groups on semiconductors, r²SCAN+rVV10's wavenumbers (with anharmonicity for stretches of H, and otherwise harmonic) are a median 0.6% off, or 12 cm⁻¹, with 12 too high. 30 are within 6%, and the worst is 7% off. Of 23 differences of 20 cm⁻¹ or more between like bands, 23 have the right sign, and their median error is 30%. That passed our marks, which were a median of 2.5%, nine in ten within 6%, four signs in five, and differences to 50%."], "members": [{"member": "Ge₂H₆(g) → Ge₂H₅* + H*", "note": "Here it's the mean Si–H stretch of SiH on three Si.", "r²SCAN+rVV10": 2156.0, "rev-vdW-DF2": 2078.0, "PBEsol": 2092.0}, {"member": "Si₂H₆(g) → Si₂H₅* + H*", "note": "Here it's the mean Si–H stretch of SiH on three Si.", "r²SCAN+rVV10": 2154.0, "rev-vdW-DF2": 2077.0, "PBEsol": 2093.0}], "agreement": {"margin": 10.0, "all methods": {"on_each_member's_sign": {"agree": 2, "disagree": 0}, "on_each_pair's_order": {"agree": 0, "disagree": 0, "too_close_to_tell": 1}}, "rev-vdW-DF2 against r²SCAN+rVV10": {"on_each_member's_sign": {"agree": 2, "disagree": 0}, "on_each_pair's_order": {"agree": 0, "disagree": 0, "too_close_to_tell": 1}, "mean_difference": -77.5, "mean_absolute_difference_as_percent_of_the_mean_size": 3.6, "mean_absolute_difference_in_changes_between_members_as_percent_of_their_mean_size": null}, "PBEsol against r²SCAN+rVV10": {"on_each_member's_sign": {"agree": 2, "disagree": 0}, "on_each_pair's_order": {"agree": 0, "disagree": 0, "too_close_to_tell": 1}, "mean_difference": -62.5, "mean_absolute_difference_as_percent_of_the_mean_size": 2.9, "mean_absolute_difference_in_changes_between_members_as_percent_of_their_mean_size": null}}}]}